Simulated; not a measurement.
{"formula": "Mn2Fe", "space_group": "Cmcm", "property": "orbital make-up of the electronic states", "method": {"name": "r²SCAN, with Löwdin's projections of the states", "program": "our DFT code", "known_error": "In our tests on 61 crystals, our DFT code and VASP agreed within 0.05 eV on a centre and 1 point on a share nine times in ten, but another choice of orbitals often changes a share by 10 to 60% of itself, and typically moves a centre by 0.1 eV, or by 0.3 for an early metal's d and 0.7 for a metal's p."}, "notes": ["Our DFT code projects the states on free atoms' orbitals, made orthogonal by Löwdin's method, and our own script averages over energy, so counts and shares are approximate.", "A shell's centre is the mean energy of the middle 80% of its filled states, over all its element's atoms, and its marks are the means around their 10% and 90% points. Its count includes its share of the bonds, so a formally empty shell has one too.", "Energies are from the Fermi level, and states are counted down to −12 eV. A shell may have gaps between its marks, so its centre is a mean and needn't be a level. Weight in a distant band can pull a mark far out, and the centre too.", "Densities of states are of both spins, and are converged to about 5%, except beside narrow peaks and in dips. Those at the Fermi level are averaged over about 0.1 eV, so beside a steep edge they take in its tail.", "The rest of the states lies in shells that aren't named, such as most elements' outer s, or in no orbital, as between the atoms. Most metals' empty p shells aren't projected on, so their neighbours' counts and shares take in part of that weight.", "The remaining notes are on the crystal's structure and ground state.", "r²SCAN puts the magnetic metals Cr, Fe and Co too low in energy beside many of their compounds, so one that has been made can seem unstable, most of all where that element is among its competing phases.", "r²SCAN can give a metal moments that are too large, or that the real one lacks, and can choose the wrong order.", "r²SCAN's large moments on Mn made several metals' volumes over 5% too large in our tests."], "caution": "The crystal's structure or ground state is in some doubt; see the notes after the results.", "values": {"filled_shells": {"Mn 3d": {"electrons_per_atom": 5.7, "centre_eV": -2.87, "lower_mark_eV": -4.4, "upper_mark_eV": -0.9}, "Fe 3d": {"electrons_per_atom": 6.8, "centre_eV": -2.56, "lower_mark_eV": -4.5, "upper_mark_eV": -0.8}}, "states_at_the_fermi_level_per_eV_per_atom": 0.47, "mean_states_per_eV_per_atom_in_ranges_from_the_fermi_level": {"−1.5 to 0 eV": 1.09, "−0.3 to 0 eV": 0.65, "0 to 0.3 eV": 0.51, "0 to 1.5 eV": 0.86}, "shares_at_the_fermi_level_percent": {"Mn 3d": 48, "Fe 3d": 27, "the rest": 25}, "states_at_the_fermi_level_per_eV_per_atom_of_its_element": {"Mn 3d": 0.34, "Fe 3d": 0.37}}, "structure": {"cell": {"a": 4.215, "b": 12.135, "c": 3.041}, "sites": [["Mn", "4c", 0, 0.0843, 0.25], ["Mn", "4c", 0, 0.7486, 0.25], ["Fe", "4c", 0, 0.422, 0.25]], "relaxed_in": "r²SCAN", "starting_structure": "a calculated one from the Alexandria database"}, "ground_state": {"method": "r²SCAN", "program": "our DFT code", "energy_above_hull_meV_per_atom": 39, "magnetic_order": "antiferromagnetic"}, "notes_on_the_results": {"notes": ["Within 1.5 eV of the Fermi level the density of states, per eV and atom and averaged over about 0.1 eV, is highest (1.39) at −0.75 eV. Within 1.5 eV of the Fermi level it is lowest (0.47) at the Fermi level.", "The remaining notes are on the crystal's structure and ground state.", "The crystal's relaxation moved far from the starting structure.", "In its magnetic order, a distortion strains the crystal by up to 0.3% and shifts atoms by up to 0.06 Å, which is averaged out in the structure that is given."]}, "run_times": {"this_property": ["Our DFT code, r²SCAN single point with density of states (12 atoms, 360 k-points, 2,178-point k-mesh for the density of states, spin-polarised): 2.5 min on 16 vCPUs (Intel Xeon)."]}}